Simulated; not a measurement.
{"formula": "Au3Zn5", "space_group": "Cmmm", "property": "Bader charges", "method": {"name": "r²SCAN, with Bader's analysis of the density", "program": "our DFT code", "known_error": "In our tests on over 100 crystals, our DFT code's and VASP's mean charges of an element differed by 0.01 e in the median, and by about 0.3 e at most, in perchlorates, where our DFT code's match a calculation with all the electrons."}, "notes": ["Sites are numbered by element in the order of the structure's list, and are given only where an element's atoms differ by 0.05 e or more.", "A Bader charge is not an oxidation state: in a salt it's usually smaller, and in an alloy it also counts how the atoms share the space.", "Our own script averages the atoms' charges, and gives any maximum of the density on a bond between two like atoms of a non-metal or metalloid to those atoms.", "Electrons between the atoms, as in an electride, count as an atom's unless the density has a maximum there.", "The values leave out spin–orbit coupling."], "structure": {"cell": {"a": 7.338, "b": 8.195, "c": 4.077}, "sites": [["Au", "2a", 0, 0, 0], ["Au", "4j", 0, 0.2725, 0.5], ["Zn", "2b", 0.5, 0, 0], ["Zn", "4e", 0.25, 0.25, 0], ["Zn", "4h", 0.2359, 0, 0.5]], "relaxed_in": "r²SCAN", "starting_structure": "a calculated one from the Alexandria database"}, "values": {"mean_charges_e": {"Au": -0.74, "Zn": 0.44}, "charges_of_unlike_sites_e": {"Au1": -0.7, "Au2": -0.75, "Zn1": 0.33, "Zn2": 0.46, "Zn3": 0.48}, "mean_basin_volumes_Å3": {"Au": 20.3, "Zn": 12.3}}, "ground_state": {"method": "r²SCAN", "program": "our DFT code", "energy_above_hull_meV_per_atom": 35, "magnetic_order": "none"}, "notes_on_the_results": {"notes": ["The remaining notes are on the crystal's structure and ground state.", "Another structure of this formula, one built by analogy with a form of Au₃Cd₅, in space group I4/mcm, lies 11 meV per atom below the crystal."]}, "run_times": {"this_property": ["Our DFT code, r²SCAN single point with Bader charges (8 atoms, 800 k-points): 42 s on 4 vCPUs (Intel Xeon)."]}}